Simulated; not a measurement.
{"formula": "Ag2Nb(S2)(P2S6)", "space_group": "Pnma", "property": "relaxed structure and ground state", "method": {"name": "PBE0", "program": "dft", "in_general": "The crystal is relaxed with density functional theory in a plane-wave PAW code, using PBE0, a hybrid functional with a quarter of exact exchange, with spin. DFT starts from a learned potential's guess (PET-MAD or PET-OMat) where that lies near the starting structure, and from the starting structure too where the guess goes far. A few collinear magnetic orders are tried wherever a moment survives, and the relaxation keeps the starting symmetry unless such an order lowers it. All this is at 0 K, for perfectly ordered crystals, without zero-point energy, spin–orbit coupling, a Hubbard U or long-range dispersion forces. Here r²SCAN relaxes each crystal first and searches its magnetic orders. PBE0 then relaxes it again on a coarser k-mesh, and its energy is corrected to the usual mesh by the change that r²SCAN shows between the two. In HSE06, where we tested it, that leaves an error of about 2 meV per atom in an insulator, and up to 20 in a metal. Where both functionals give a crystal no moments and a gap of over 0.15 eV, and r²SCAN shows that the coarser mesh displaces its structure, that is corrected in the same way.", "caveats": ["Here k is in the reciprocal axes of the conventional cell. PBE0 is meant for wide gaps. In our tests, those that it put under 5 eV were 0.5 eV too wide on average, though ZnO's and AgCl's were a little too narrow."]}, "structure": {"cell": {"a": 12.507, "b": 26.676, "c": 6.831}, "sites": [["Ag", "8d", 0.0808, 0.0594, -0.002], ["Ag", "8d", 0.1566, 0.0397, 0.5324], ["Nb", "8d", 0.1403, 0.6964, 0.9721], ["P", "8d", 0.1128, 0.6072, 0.3153], ["P", "8d", 0.1654, 0.6081, 0.6309], ["S", "4c", 0.0217, 0.25, 0.0524], ["S", "4c", 0.1974, 0.25, 0.4996], ["S", "4c", 0.29, 0.25, 0.7393], ["S", "4c", 0.4297, 0.25, 0.2071], ["S", "8d", 0.0166, 0.6656, 0.2543], ["S", "8d", 0.0319, 0.6231, 0.7865], ["S", "8d", 0.0357, 0.5399, 0.2905], ["S", "8d", 0.2461, 0.5418, 0.6719], ["S", "8d", 0.2372, 0.1661, 0.1866], ["S", "8d", 0.2453, 0.6207, 0.1536]], "relaxed_in": "PBE0", "starting_structure": "a measured one from the Crystallography Open Database", "before_relaxation": {"space_group": "Pnma", "cell": {"a": 12.219, "b": 26.372, "c": 6.752}, "sites": [["Ag", "8d", 0.0848, 0.0546, 0.0133], ["Ag", "8d", 0.1493, 0.0437, 0.5078], ["Nb", "8d", 0.1325, 0.6956, 0.9667], ["P", "8d", 0.1068, 0.6064, 0.3074], ["P", "8d", 0.1576, 0.6071, 0.6257], ["S", "4c", 0.0351, 0.25, 0.0604], ["S", "4c", 0.2002, 0.25, 0.4996], ["S", "4c", 0.2977, 0.25, 0.7404], ["S", "4c", 0.4388, 0.25, 0.1957], ["S", "8d", 0.005, 0.6645, 0.251], ["S", "8d", 0.0188, 0.6228, 0.7765], ["S", "8d", 0.0309, 0.5375, 0.2804], ["S", "8d", 0.2346, 0.5393, 0.6737], ["S", "8d", 0.2417, 0.1659, 0.1764], ["S", "8d", 0.2434, 0.6213, 0.1479]]}}, "values": {"volume_Å3_per_atom": 21.91, "density_g_per_cm3": 3.66, "formation_energy_eV_per_atom": -0.493, "band_gap_eV": 3.42, "least_direct_gap_eV": 3.47, "magnetic_order": "none"}, "measured": ["The calculation began from the structure of COD 1509676 (Wu and Bensch, Journal of Solid State Chemistry, 2008, doi:10.1016/j.jssc.2008.11.017)."], "notes_on_the_results": {"notes": ["Relaxed Ag₂Nb(S₂)(P₂S₆): space group Pnma, 104 atoms in the primitive cell, 21.91 Å³ per atom, 3.66 g/cm³", "Neighbours: Ag1 has 4 S (2 at 2.51, 1 at 2.65 and 1 at 3.37 Å) and 1 Ag at 3.36 Å [AgS₄, with angles of 74 to 146°; 2 more S at 3.53 to 3.60 Å]. Ag2 has 5 S (4 at 2.62 to 2.75 and 1 at 3.09 Å) and 1 Ag at 3.36 Å. Nb has 8 S at 2.47 to 2.71 Å and 1 Nb at 2.86 Å. P1 and P2 have 3 S at 2.01 to 2.05 Å and 1 P at 2.25 Å. S1, S2, S3 and S4 have 1 S at 2.01 Å and 2 Nb at 2.47 to 2.49 Å. S5 and S9 have 1 P at 2.01 Å and 1 Nb at 2.60 to 2.61 Å (P–S–Nb 91 to 92°). S6 and S10 have 1 P at 2.02 Å, 1 Ag at 2.62 to 2.65 Å and 1 Nb at 2.70 to 2.71 Å. S7 has 1 P at 2.05 Å and 4 Ag (2 at 2.51 to 2.69 and 2 at 3.09 to 3.37 Å). S8 has 1 P at 2.05 Å and 3 Ag (1 at 2.51, 1 at 2.63 and 1 at 2.75 Å). The shortest Ag–P distance is 3.47 Å.", "DFT ends in this structure both from the starting structure and from a learned potential's guess. Those two relaxations were in r²SCAN, from whose result PBE0 went on.", "Formation energy: −0.493 eV per atom, from fcc Ag (space group Fm-3m), bcc Nb (space group Im-3m), black P (space group Cmce; measured enthalpies usually start from red P or else from white P, which lies higher) and orthorhombic S₈ (space group Fddd).", "Magnetism: no moments.", "r²SCAN had relaxed the crystal to 21.62 Å³ per atom.", "Band gap (PBE0): 3.42 eV, indirect, from Γ to a point near k = (0, 0, 0.17). At their nearest, the two edges' k-points lie 0.15 Å⁻¹ apart. The least direct gap is 3.47 eV, at a point near k = (0, 0, 0.17). On this structure r²SCAN's gap is 1.95 eV, and its least direct gap is 1.98 eV. Here k is in the reciprocal axes of the conventional cell. PBE0 is meant for wide gaps. In our tests, those that it put under 5 eV were 0.5 eV too wide on average, though ZnO's and AgCl's were a little too narrow."]}, "run_times": {"this_calculation": ["The learned potential PET-MAD, first guess at the structure, which DFT may not use (104 atoms): 31 s on 4 vCPUs (AMD EPYC).", "r²SCAN single point, 4 runs (104 atoms): from 49 s (16 k-points) to 1.9 min (6 k-points, spin-polarised) on 16 vCPUs, summing to 4.8 min.", "r²SCAN single point (104 atoms, 2 k-points): 29 s on 4 vCPUs (AMD EPYC).", "r²SCAN relaxation, 2 runs (104 atoms, 6 k-points): 75 s (11 steps) and 2.6 min (13 steps) on 16 vCPUs (AMD EPYC).", "PBE0 relaxation (104 atoms, 2 k-points, 8 steps): 8.8 min on 32 vCPUs (AMD EPYC).", "r²SCAN single point with band energies, 2 runs (104 atoms, 6 k-points, bands at 25 k-points): 96 s to 2.2 min each on 16 vCPUs (AMD EPYC).", "PBE0 single point with band energies (104 atoms, 4 k-points, bands at 2 k-points): 3.3 min on 32 vCPUs (AMD EPYC).", "Together these used 9.9 vCPU-hours."]}}